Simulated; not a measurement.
{"formula": "Zr2TaRu5Si2", "space_group": "P4/mbm", "property": "Mössbauer parameters", "of": {"nucleus": "99Ru"}, "method": {"name": "r²SCAN", "program": "dft", "known_error": "In our tests its isomer shifts missed 11 measured ones by 0.06 mm/s on average, of a range of 1.9."}, "notes": ["The parameters are for atoms at rest. Velocities are for the γ ray of 89.4 keV. The coupling is eQVzz, for the excited level's tabulated quadrupole moment Q of +231 mb (Stone, IAEA, INDC(NDS)-0833, 2021). A site's number counts its element's sites in the structure's order.", "The isomer shift is against Ru metal, from the density at the nucleus by a straight line that is fitted to the measured shifts of 11 sites. Four of those are complex ions, which we calculated in salts of our own choice. We haven't compared this nucleus's calculated couplings with measured ones.", "Spin–orbit coupling is left out, which can move the gradients at and beside Ta. In our tests it moved some heavy elements' by next to nothing, and Bi's in Bi₂Se₃ by over half.", "Where the asymmetry is near 1, the signs and Vzz's axis say little."], "values": {"sites": {"Ru1": {"isomer_shift_mm_per_s": -0.2, "quadrupole_coupling_mm_per_s": 0.51, "Vzz_1e21_V_per_m2": 6.59, "asymmetry": 0.12, "Vzz_axis": "along c"}, "Ru2": {"isomer_shift_mm_per_s": -0.22, "quadrupole_coupling_mm_per_s": 0.61, "Vzz_1e21_V_per_m2": 7.87, "asymmetry": 0.96, "Vzz_axis": "along c"}}, "mean_isomer_shift_mm_per_s": -0.22}, "structure": {"cell": {"a": 9.71, "c": 3.272}, "sites": [["Zr", "4g", 0.1734, 0.6734, 0], ["Ta", "2a", 0, 0, 0], ["Ru", "2c", 0, 0.5, 0.5], ["Ru", "8j", 0.0701, 0.2088, 0.5], ["Si", "4g", 0.3757, 0.8757, 0]], "relaxed_in": "r²SCAN", "starting_structure": "a calculated one from the Alexandria database"}, "ground_state": {"method": "r²SCAN", "program": "dft", "energy_above_hull_meV_per_atom": 0, "magnetic_order": "none"}, "notes_on_the_results": {"notes": ["By Löwdin's projections, Ru1's d orbitals hold 7.54 electrons, and dxy + dx²−y² − (dxz + dyz)/2 − dz² is −0.05, with z along the axis of Vzz; Ru2's d orbitals hold 7.44 electrons, and dxy + dx²−y² − (dxz + dyz)/2 − dz² is +0.03, with z along the axis of Vzz. These counts move charge from anions to cations, so they compare only between sites with like neighbours, and to about 0.03 electron. A positive imbalance makes Vzz more positive, but uneven p orbitals, which aren't counted, often outweigh it."]}, "run_times": {"this_property": ["r²SCAN single point with electric field gradients, 2 runs (20 atoms): 11 s (288 k-points) and 55 s (600 k-points) on 16 vCPUs.", "r²SCAN single point (20 atoms, 288 k-points): 27 s on 16 vCPUs (Intel Xeon).", "Together these used 25 vCPU-minutes."]}}